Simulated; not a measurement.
{"step": "MoHF4* → MoF4* + H*", "face": "Mo(110)", "about": "Part of a network of reactions for the thermal atomic layer deposition of Mo on itself. The slab was cut from the crystal at rev-vdW-DF2's lattice (a = 3.149 Å), and is 6.7 Å thick, with its lowest 50% of atoms held. In rev-vdW-DF2's tests of this slab with Cl, CO and an adatom, a finer k-mesh than the energies' moved an energy of adsorption by up to 0.03 eV (1.5%), a wider cell (where the site was the same) by 0.02 eV (0.8%), and more held layers by 0.02 eV (0.9%), where the percentages are of those energies' mean size. ", "method": "Plane-wave PAW DFT in our DFT code. rev-vdW-DF2 made the structures and vibrations, from starts that learned potentials proposed, and r²SCAN+rVV10, optB88-vdW and RPBE are single points on those structures. optB88-vdW is close kin to rev-vdW-DF2, so their agreement shows little, and RPBE has no dispersion, so it binds large fragments too weakly. A star marks what is adsorbed. Each fragment is alone in its cell on a clean face, where a film that grows is crowded and rough. Energies are electronic, with no zero-point energy unless they say so. The slab is Mo64, with its lowest 32 atoms held, in a cell of 1.12 nm² by 25 Å, with a dipole correction. Its k-mesh is 2×2 shifted for structures and 3×3 for energies, which are extrapolated from a Gaussian smearing of 0.2 eV. Each energy had a search for lower electronic states. rev-vdW-DF2's also tested for a magnet, and the other methods have spin only where it found one. Wavenumbers are with the slab held still, so by the reduced mass the stretch of a bond to one of its atoms is too low, by up to about half where that atom is much the lighter. Reactants and products are each at their lowest found, and apart, from runs that aren't among those timed here. Atoms count as bonded within 1.22 times the sum of their covalent radii plus 0.1 Å, and hollows of different stacking aren't told apart.", "search": "The learned potential PET-MAD began 18 scans and 40 guesses with the bonds half made, and refined the lowest, which it also tried at 24 other places. Another learned potential climbed from 32 copies of the lowest tops. DFT tried 2 of the lowest paths, and a lower one may exist. Moves between sites and conformers are taken to be faster than the step. One calculator jumped between all these structures, which is the likely cause of any warning on its trajectory's energy.", "known_errors": ["Against 15 barriers of small molecules on Ru, Rh, Ir and NiAl, derived from measurements (three are those of functionals that match molecular beams, one of them RPBE), the mean absolute error was 0.41 eV (46% of the mean size) in rev-vdW-DF2, 0.50 (55%) in r²SCAN+rVV10, 0.35 (39%) in optB88-vdW and 0.16 (18%) in RPBE. On average rev-vdW-DF2 put the 7 from the gas 0.56 eV (77%) too low, the 5 splittings on the surface 0.29 eV (31%) too low and the 3 recombinations 0.28 eV (22%) too high. In rev-vdW-DF2, 29 differences between them of over 0.2 eV (0.87 on average) were 58% off, and 86% had the right sign. So rev-vdW-DF2 missed our pass mark (0.2 eV and 25%, with differences under 50% off and 85% right in sign). RPBE met it. Trends between faces are barely tested. No measured case had a halogen, a precursor or a large ligand, or was on Mo or a silicide.", "In all 26 whole reactions that were checked against tabulated enthalpies (of metal halides, carbonyls and RuO₄), all four methods put the way from the gaseous precursor to the film too far uphill, by a mean 1.6 to 1.9 eV a molecule (47% to 57% of the mean size). Their spread doesn't show this error, and how it's shared among the steps is unknown.", "A random 162 steps were searched again on PET-MAD alone, about three times as hard and from another seed. In rev-vdW-DF2 its top was over 0.1 eV lower (about 14% of a typical barrier) in 24, and that much higher in 11. Only 10 of the lower ones were converged saddles that lead to the products, and those were at most 0.5 eV lower.", "As a test of the program alone, VASP made r²SCAN+rVV10 single points on the same structures for 1099 steps of smaller fragments without spin. Its barriers differed from our DFT code's by a mean 0.004 eV (0.6% of their mean size), and by at most 0.03."], "outcome": "The top is a saddle that was converged on DFT's forces, with a negative curvature along its mode. DFT relaxations from its two sides gave the structures before and after it. Those could stop at 0.05 eV/Å, so either may be a shelf and no true minimum.", "top_above_the_reactants_eV": {"rev-vdW-DF2": 0.03, "r²SCAN+rVV10": 0.03, "optB88-vdW": 0.03, "RPBE": 0.03, "range": "0.00 eV, of values near zero (0.00 eV without RPBE)"}, "reaction_energy_eV": {"rev-vdW-DF2": -0.55, "r²SCAN+rVV10": -0.64, "optB88-vdW": -0.55, "RPBE": -0.4, "range": "0.24 eV, 45% of their mean size (0.09 eV without RPBE)", "signs": "agree"}, "rates": {"about": "By transition-state theory, at kT/h over the highest in free energy of the top and the two sides, with no tunnelling, diffusion or count of equivalent paths. Where two fragments meet, a constant is per site, and is to be multiplied by both coverages. The adsorbate's atoms vibrate harmonically on a rigid slab, with imaginary modes and those under 50 cm⁻¹ raised to that, which understates the entropy of what is loosely bound.", "°C": [200, 300, 400], "forward": {"rev-vdW-DF2_zero_point_change_to_the_top_eV": -0.02, "rev-vdW-DF2_prefactor_over_the_top_at_300_°C_per_s": "2.0e+12", "log10_rate_constant_per_s": {"rev-vdW-DF2": [12.2, 12.2, 12.3], "r²SCAN+rVV10": [12.2, 12.2, 12.2], "optB88-vdW": [12.2, 12.2, 12.3], "RPBE": [12.2, 12.2, 12.3], "range": [0.0, 0.0, 0.1], "range_without_RPBE": [0.0, 0.0, 0.1]}}, "backward": {"rev-vdW-DF2_zero_point_change_to_the_top_eV": 0.0, "rev-vdW-DF2_prefactor_over_the_top_at_300_°C_per_s": "4.1e+12", "log10_rate_constant_per_s": {"rev-vdW-DF2": [6.5, 7.6, 8.4], "r²SCAN+rVV10": [5.4, 6.7, 7.6], "optB88-vdW": [6.5, 7.6, 8.4], "RPBE": [8.1, 8.9, 9.5], "range": [2.7, 2.2, 1.9], "range_without_RPBE": [1.1, 0.9, 0.8]}}}, "in_rev-vdW-DF2": {"apart": {"MoHF4*": "Mo to 4 Mo; F to 1 Mo (×3); H to 1 Mo", "MoF4*": "Mo to 4 Mo; F to 1 Mo (×4)", "H*": "H to 3 Mo"}, "along_the_path": {"before": {"eV_against_the_top_on_the_structures_mesh": -0.01, "parting_Mo1–H6_Å": 1.88, "bonded": "Mo to 4 Mo; F to 1 Mo (×3); H to 1 Mo"}, "top": {"eV_against_the_top_on_the_structures_mesh": 0.0, "parting_Mo1–H6_Å": 1.96, "bonded": "Mo to 4 Mo; F to 1 Mo (×3); H to 1 Mo"}, "after": {"eV_against_the_top_on_the_structures_mesh": -0.52, "parting_Mo1–H6_Å": 3.16, "bonded": "Mo to 4 Mo; F to 1 Mo (×3); H to 3 Mo"}}, "at_the_top": {"bonds_to_the_slab_Å": {"Mo1–Mo(s)": [2.47, 2.77, 2.95, 2.95], "F2–Mo(s)": [2.12], "F3–Mo(s)": [2.14], "F4–Mo(s)": [2.14], "H6–Mo(s)": [1.82]}, "own_bonds_Å": {"Mo1–F2": 2.06, "Mo1–F3": 2.06, "Mo1–F4": 2.04, "Mo1–F5": 1.91, "Mo1–H6": 1.96}, "bader_charge_e": -1.39, "bader_charges_e": {"Mo1": 1.59, "F2": -0.68, "F3": -0.68, "F4": -0.67, "F5": -0.6, "H6": -0.35}, "work_function_eV": {"clean": 4.84, "with_it": 5.62}, "d_band_centre_of_the_bonded_atoms_when_clean_eV": -0.21, "largest_move_of_a_slab_atom_Å": 0.13, "wavenumbers_cm-1": "67i 70 107 130 155 170 185 212 280 290 304 322 414 434 449 595 880 1545", "structure_Å": "Mo1 0.00 0.00 2.07; F2 1.56 -1.34 2.23; F3 -1.16 -1.70 2.19; F4 -1.76 1.01 2.23; F5 0.47 0.53 3.84; H6 0.72 1.79 1.74; Mo(s) -1.94 1.03 0.10; Mo(s) -1.08 -1.58 0.06; Mo(s) 0.84 1.14 0.05; Mo(s) 1.65 -1.49 0.13"}}, "run_times": ["a search for a fragment's poses with the learned potential PET-MAD (70 atoms): 804 s on 16 vCPUs (Intel Xeon).", "a search for a step's saddles with the learned potential PET-MAD (70 atoms): 421 s on 16 vCPUs (Intel Xeon).", "rev-vdW-DF2 search for a saddle and its ends in our DFT code, with the learned potential PET-MAD choosing the steps (70 atoms): 569 s on 16 vCPUs (AMD EPYC).", "rev-vdW-DF2 relaxation of a slab in our DFT code (64 atoms): 29 s on 16 vCPUs (AMD EPYC).", "rev-vdW-DF2 single point on a slab in our DFT code, with a search for lower electronic states, 3 runs (64 to 70 atoms): 20 to 565 s each on 16 vCPUs (AMD EPYC, Intel Xeon).", "r²SCAN+rVV10 single point on a slab in our DFT code, with a search for lower electronic states, 2 runs (64 to 70 atoms): 166 to 217 s each on 16 vCPUs (AMD EPYC).", "optB88-vdW single point on a slab in our DFT code, with a search for lower electronic states, 2 runs (64 to 70 atoms): 41 to 66 s each on 16 vCPUs (AMD EPYC, Intel Xeon).", "RPBE single point on a slab in our DFT code, with a search for lower electronic states, 2 runs (64 to 70 atoms): 45 to 58 s each on 16 vCPUs (AMD EPYC, Intel Xeon).", "searches for saddles and their ends with a learned potential, and not DFT (70 atoms): 50 s on one shared H100.", "rev-vdW-DF2 force constants of an adsorbate by finite differences in our DFT code (70 atoms): 891 s on 16 vCPUs (Intel Xeon)."]}